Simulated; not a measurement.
{"formula": "C9H21P", "space_group": "P-1", "property": "point defect", "of": {"defect": "P vacancy"}, "method": {"name": "r²SCAN+rVV10 supercell at one k-point, searched from several starting structures in PBEsol, corrected for its size, and set against HSE06's band edges", "program": "VASP 6.6.1, with our DFT code for the band edges and the permittivity, and pydefect 0.10.1 for the correction"}, "notes": ["Charges from +3 to −1 were calculated, in a supercell of 124 atoms whose images lie 9.3 Å apart. There, at one mean-value k-point, away from Γ, VASP relaxed 14 defect structures with PBEsol, and then, with r²SCAN+rVV10, the best at each charge that the defect held. A relaxation stops, often at its first step in the second functional, once it is predicted to gain under 4 meV more in the first or 8 meV in the second, and that gain is counted. One that runs out of steps may have up to 50 meV left. The size correction (after Kumagai and Oba) uses a static permittivity of 2.5 to 2.7 by axis.", "Only the nearest neighbours are listed, so longer bonds may be left out.", "The remaining notes are on the crystal's structure and ground state.", "In a crystal of molecules, the gap in r²SCAN+rVV10 was typically 35 to 45% narrower than by G₀W₀ in our tests."], "caution": "Some of these results are doubtful; see the notes after them.", "values": {"stable_charges": null, "transition_levels": null, "formation_energy_with_fermi_level_at_valence_band_top_eV": null, "formation_energy_with_fermi_level_in_mid_gap_eV": null}, "structure": {"cell": {"a": 5.468, "b": 7.825, "c": 11.693, "alpha": 95.89, "beta": 94.71, "gamma": 93.36}, "sites": [["C", "2i", 0.0079, 0.0949, 0.2414], ["C", "2i", 0.0288, 0.5384, 0.7519], ["C", "2i", 0.2216, 0.3258, 0.4367], ["C", "2i", 0.2255, 0.3823, 0.9109], ["C", "2i", 0.2385, 0.5419, 0.8469], ["C", "2i", 0.2491, 0.1015, 0.1844], ["C", "2i", 0.2559, 0.1855, 0.517], ["C", "2i", 0.2821, 0.9336, 0.1106], ["C", "2i", 0.4727, 0.2291, 0.6078], ["H", "2i", -0.0003, -0.0153, 0.2921], ["H", "2i", 0.0269, 0.4191, 0.6936], ["H", "2i", 0.0557, 0.3728, 0.9535], ["H", "2i", 0.0864, 0.1637, 0.559], ["H", "2i", 0.1484, 0.9298, 0.8245], ["H", "2i", 0.1494, 0.4636, 0.2112], ["H", "2i", 0.1392, 0.9101, 0.0386], ["H", "2i", 0.2057, 0.4498, 0.4879], ["H", "2i", 0.2356, 0.6579, 0.9078], ["H", "2i", 0.228, 0.2658, 0.8509], ["H", "2i", 0.2549, 0.2079, 0.1305], ["H", "2i", 0.2826, 0.0634, 0.4665], ["H", "2i", 0.2698, 0.8238, 0.161], ["H", "2i", 0.3798, 0.3826, 0.9764], ["H", "2i", 0.3843, 0.3419, 0.389], ["H", "2i", 0.4041, 0.129, 0.2505], ["H", "2i", 0.4146, 0.5532, 0.8088], ["H", "2i", 0.3564, 0.7546, 0.4335], ["H", "2i", 0.4604, 0.9352, 0.0749], ["H", "2i", 0.4501, 0.3495, 0.661], ["H", "2i", 0.4913, 0.1272, 0.6645], ["P", "2i", 0.0636, 0.7163, 0.6607]], "relaxed_in": "r²SCAN+rVV10", "starting_structure": "a measured one from the Crystallography Open Database"}, "ground_state": {"method": "r²SCAN+rVV10", "program": "our DFT code", "energy_above_hull_meV_per_atom": 45, "magnetic_order": "none"}, "notes_on_the_results": {"notes": ["The band edges are HSE06's, by our DFT code, 5.6 eV apart. Aligned by the mean electrostatic potential, HSE06's valence-band top lies 0.46 eV below r²SCAN+rVV10's, and its conduction-band bottom 0.41 eV above r²SCAN+rVV10's, whose gap is 4.75 eV with the supercell's settings. Unless it is said below, a deep level stays put while those edges move, so its depth changes by that edge's shift.", "The defect's levels aren't settled, since at a charge of +3 and +1 a run didn't finish or didn't settle, and at a charge of 0 the whole cell rearranged.", "The study goes on without counting those runs of the defect, so none of the numbers below is settled. That leaves no calculated state at a charge of +3, though one there may be stable. It may lie far lower, so any formation energy below may be far too high, and any charge beyond those that were calculated is a guess. As the Fermi level rises through the gap, the defect's charge goes from +1 to 0, then −1. (+1/0) lies 0.27 eV above the valence-band top and 5.35 eV below the conduction-band bottom. (0/−1) lies 4.13 eV above the valence-band top and 1.49 eV below the conduction-band bottom.", "At a charge of +1, one H atom nearby moves 2.4 Å, into the empty site, and then has 2 C at 1.20 to 1.34 Å, while 3 other H atoms move 1.2 to 1.5 Å towards the site, and 4 atoms have between them formed 1 C–H bond of 1.20 Å and 1 C–C bond of 1.48 Å. At a charge of 0, with one unpaired electron and 78% of the atoms' spin on one C, one H atom nearby moves 1.2 Å towards the site, and then has 1 C at 1.10 Å, while 5 other H atoms move 0.7 to 1.1 Å, and two C have formed a bond of 1.54 Å. At a charge of −1, one H atom nearby moves 1.3 Å towards the site, and then has 1 C at 1.10 Å, while 4 other H atoms move 0.7 to 1.1 Å, and two C have formed a bond of 1.54 Å.", "Formation energy, not settled: 1.82 eV with the Fermi level in mid-gap (1.56 eV at the valence-band top and 0.34 eV at the conduction-band bottom), with a chemical potential, counted from the element at 0 K, of 0.00 eV for P, in equilibrium with elemental C, elemental P and solid CH₄ from the Materials Project. By these energies the crystal can't form from H₂ at 1000 K and 1 bar (−0.71 eV for H), so, of the growths that its competing phases allow, the one that needs the least of that gas is taken, whether or not it is the best. These energies put the crystal 45 meV per atom above its competing phases of other formulas, so it is taken as level with them, which narrows the chemical potentials' range or fixes them.", "At a charge of −1 the defect can capture a hole from the valence-band top, which frees 4.13 eV. Its luminescence isn't settled, since its levels aren't, so these numbers are only for information. The atoms then move, by 2.3 amu^½ Å in mass-weighted distance, and give 0.55 eV to phonons, so the emission peaks at 3.58 eV. By the forces that set off that motion, the phonons' mean energy is 117 meV, and so the Huang–Rhys factor is 4.7. That makes the band 0.60 eV wide at half its height in the cold, and 0.60 eV at 300 K. The two states' parabolas cross 5.8 eV up, which is the classical barrier to capture without light. Any error in HSE06's gap passes into these energies.", "At a charge of +3, +1 and 0 at least one starting structure didn't settle, or rearranged the whole cell, and is left out.", "These further numbers aren't settled. Another state at a charge of 0 isn't counted, since the whole cell rearranged. If it is counted, then by r²SCAN+rVV10's own states, at +1, 0 and −1, (0/−1) lies 1.14 eV below the conduction-band bottom. The formation energy in mid-gap is then 1.48 eV, under the conditions of growth that favour the defect most.", "The remaining notes are on the crystal's structure and ground state.", "Its volume ends 7% smaller than in the measured structure from which it began. The calculation leaves out thermal and zero-point expansion."], "on_the_method": {"known_error": "This sort of defect wasn't checked systematically, but donors' levels deeper than 0.1 eV were 0.4 eV from measured ones on average, and anion vacancies' 0.6 eV; formation energies were 0.5 eV off for Schottky and Frenkel pairs, nearly all in halides, and a like calculation of neutral oxygen vacancies was 0.8 eV off."}}, "run_times": {"this_property": ["Our DFT code, r²SCAN single point, 2 runs (62 atoms): 4 s (20 k-points) and 12 s (80 k-points) on 16 vCPUs (AMD EPYC).", "Our DFT code, r²SCAN single point with band energies, 4 runs (62 atoms): from 7 s (50 k-points, bands at 4 k-points) to 16 s (20 k-points, bands at 107 k-points) on 16 vCPUs (AMD EPYC), summing to 45 s.", "Our DFT code, HSE06 single point with band energies (62 atoms, 12 k-points, bands at 3 k-points): 3.7 min on 16 vCPUs (Intel Xeon).", "Our DFT code, r²SCAN DFPT Γ-point phonons, permittivity and Born charges with their ground state (62 atoms, 20 k-points, further k-points of its own for the field's response): 2.5 min on 16 vCPUs (Intel Xeon).", "pydefect, finite-size charge corrections, 13 runs: 2 to 3 s each on 4 vCPUs (AMD EPYC), summing to 32 s.", "Its runs, timed or not, include those on the perfect crystal, and any on an element, but not those behind its hull of competing phases."]}}